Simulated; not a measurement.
{"step": "Rh(cod)(Cp)* → Rh(cod)* + (Cp)*", "abbreviations": {"cod": "1,5-cyclooctadiene, C8H12", "Cp": "cyclopentadienyl, C5H5"}, "face": "Rh(211)", "about": "Part of a network of reactions for the thermal atomic layer deposition of Rh on itself. The slab was cut from the crystal at rev-vdW-DF2's lattice (a = 3.811 Å), and is 8.4 Å thick, with its lowest 50% of atoms held. It has (111) terraces three atoms wide, between (100) steps. In rev-vdW-DF2's tests of this slab with Cl, CO and an adatom, a finer k-mesh than the energies' moved an energy of adsorption by up to 0.02 eV (1.3%), a wider cell (where the site was the same) by 0.006 eV (0.4%), and more held layers by 0.03 eV (1.7%), where the percentages are of those energies' mean size. The clean slab has no moment in rev-vdW-DF2, but r²SCAN+rVV10 has a magnetic state that is 2 meV an atom lower, which isn't used.", "method": "Plane-wave PAW DFT in our DFT code. rev-vdW-DF2 made the structures and vibrations, from starts that learned potentials proposed, and r²SCAN+rVV10, optB88-vdW and RPBE are single points on those structures. optB88-vdW is close kin to rev-vdW-DF2, so their agreement shows little, and RPBE has no dispersion, so it binds large fragments too weakly. A star marks what is adsorbed. Each fragment is alone in its cell on a clean face, where a film that grows is crowded and rough. Energies are electronic, with no zero-point energy unless they say so. The slab is Rh120, with its lowest 60 atoms held, in a cell of 1.78 nm² by 27.5 Å, with a dipole correction. Its k-mesh is 2×2 shifted for structures and 2×2 shifted for energies, which are extrapolated from a Gaussian smearing of 0.2 eV. Each energy had a search for lower electronic states. rev-vdW-DF2's also tested for a magnet, and the other methods have spin only where it found one. Wavenumbers are with the slab held still, so by the reduced mass the stretch of a bond to one of its atoms is too low, by up to about half where that atom is much the lighter. Reactants and products are each at their lowest found, and apart, from runs that aren't among those timed here. For a metal complex that any cycle doses, a whole silane, H2, O2, O3 and N2O, that is only among the forms in which it lands from the gas. Free molecules and solids were relaxed in rev-vdW-DF2 too, in cells and meshes of their own, and each method has one cutoff for them and the slab. Atoms count as bonded within 1.22 times the sum of their covalent radii plus 0.1 Å, and hollows of different stacking aren't told apart.", "search": "The learned potential PET-MAD began 32 scans, and refined the lowest, which it also tried at 24 other places. Another learned potential climbed from 32 copies of the lowest tops. DFT tried 2 of the lowest paths, and a lower one may exist. Moves between sites and conformers are taken to be faster than the step. One calculator jumped between all these structures, which is the likely cause of any warning on its trajectory's energy.", "known_errors": ["Against 15 barriers of small molecules on Ru, Rh, Ir and NiAl, derived from measurements (three are those of functionals that match molecular beams, one of them RPBE), the mean absolute error was 0.41 eV (46% of the mean size) in rev-vdW-DF2, 0.50 (55%) in r²SCAN+rVV10, 0.35 (39%) in optB88-vdW and 0.16 (18%) in RPBE. On average rev-vdW-DF2 put the 7 from the gas 0.56 eV (77%) too low, the 5 splittings on the surface 0.29 eV (31%) too low and the 3 recombinations 0.28 eV (22%) too high. In rev-vdW-DF2, 29 differences between them of over 0.2 eV (0.87 on average) were 58% off, and 86% had the right sign. So rev-vdW-DF2 missed our pass mark (0.2 eV and 25%, with differences under 50% off and 85% right in sign). RPBE met it. Trends between faces are barely tested. No measured case had a halogen, a precursor or a large ligand, or was on Mo or a silicide.", "In all 26 whole reactions that were checked against tabulated enthalpies (of metal halides, carbonyls and RuO₄), all four methods put the way from the gaseous precursor to the film too far uphill, by a mean 1.6 to 1.9 eV a molecule (47% to 57% of the mean size). Their spread doesn't show this error, and how it's shared among the steps is unknown.", "A random 162 steps were searched again on PET-MAD alone, about three times as hard and from another seed. In rev-vdW-DF2 its top was over 0.1 eV lower (about 14% of a typical barrier) in 24, and that much higher in 11. Only 10 of the lower ones were converged saddles that lead to the products, and those were at most 0.5 eV lower.", "As a test of the program alone, VASP made r²SCAN+rVV10 single points on the same structures for 1099 steps of smaller fragments without spin. Its barriers differed from our DFT code's by a mean 0.004 eV (0.6% of their mean size), and by at most 0.03."], "outcome": "The top is a saddle that was converged on DFT's forces, with a negative curvature along its mode. DFT relaxations from its two sides gave the structures before and after it. Those could stop at 0.05 eV/Å, so either may be a shelf and no true minimum.", "top_above_the_reactants_eV": {"rev-vdW-DF2": 0.24, "r²SCAN+rVV10": 0.31, "optB88-vdW": 0.18, "RPBE": 0.09, "range": "0.22 eV, 107% of their mean size (0.13 eV without RPBE)"}, "top_above_the_free_molecule_eV": {"rev-vdW-DF2": -2.93, "r²SCAN+rVV10": -3.45, "optB88-vdW": -2.89, "RPBE": 0.27, "range": "3.72 eV, 156% of their mean size (0.56 eV without RPBE)", "signs": "differ, but only by RPBE's"}, "reaction_energy_eV": {"rev-vdW-DF2": -1.62, "r²SCAN+rVV10": -1.64, "optB88-vdW": -1.68, "RPBE": -2.35, "range": "0.73 eV, 40% of their mean size (0.06 eV without RPBE)", "signs": "agree"}, "rates": {"about": "By transition-state theory, at kT/h over the highest in free energy of the top and the two sides, with no tunnelling, diffusion or count of equivalent paths. Where two fragments meet, a constant is per site, and is to be multiplied by both coverages. The adsorbate's atoms vibrate harmonically on a rigid slab, with imaginary modes and those under 50 cm⁻¹ raised to that, which understates the entropy of what is loosely bound.", "°C": [200, 300, 400], "forward": {"rev-vdW-DF2_zero_point_change_to_the_top_eV": -0.05, "rev-vdW-DF2_prefactor_over_the_top_at_300_°C_per_s": "1.0e+13", "log10_rate_constant_per_s": {"rev-vdW-DF2": [10.9, 11.3, 11.6], "r²SCAN+rVV10": [10.2, 10.7, 11.1], "optB88-vdW": [11.5, 11.8, 12.0], "RPBE": [12.4, 12.6, 12.7], "range": [2.2, 1.9, 1.6], "range_without_RPBE": [1.3, 1.1, 0.9]}}, "backward": {"rev-vdW-DF2_zero_point_change_to_the_top_eV": -0.12, "rev-vdW-DF2_prefactor_over_the_top_at_300_°C_per_s": "8.5e+11", "log10_rate_constant_per_s": {"rev-vdW-DF2": [-6.7, -3.4, -1.1], "r²SCAN+rVV10": [-7.6, -4.2, -1.7], "optB88-vdW": [-6.6, -3.3, -1.0], "RPBE": [-12.9, -8.5, -5.4], "range": [6.3, 5.2, 4.4], "range_without_RPBE": [1.0, 0.9, 0.7]}}, "from_the_gas": {"about": "Of an ideal gas that is trapped at every collision, and then either leaves or takes this step, on 15 sites a nm².", "collisions_per_site_and_s_at_10_Pa": [4900.0, 4400.0, 4100.0], "log10_chance_per_collision": {"rev-vdW-DF2": [0.0, 0.0, 0.0], "r²SCAN+rVV10": [0.0, 0.0, 0.0], "optB88-vdW": [0.0, 0.0, 0.0], "RPBE": [-7.7, -7.3, -7.0], "range": [7.7, 7.3, 7.0], "range_without_RPBE": [0.0, 0.0, 0.0]}}}, "in_rev-vdW-DF2": {"apart": {"Rh(cod)(Cp)*": "Rh to 5 Rh; C to 1 Rh (×5)", "Rh(cod)*": "Rh to 5 Rh", "(Cp)*": "C to 1 Rh (×5)"}, "along_the_path": {"before": {"eV_against_the_top_on_the_structures_mesh": -0.22, "parting_Rh1–C28_Å": 2.18, "bonded": "Rh to 5 Rh; C to 1 Rh (×5)"}, "top": {"eV_against_the_top_on_the_structures_mesh": 0.0, "parting_Rh1–C28_Å": 2.46, "bonded": "Rh to 5 Rh; C to 1 Rh (×5)"}, "after": {"eV_against_the_top_on_the_structures_mesh": -0.77, "parting_Rh1–C28_Å": 3.22, "bonded": "Rh to 5 Rh; C to 1 Rh (×7); H to 1 Rh"}}, "at_the_top": {"bonds_to_the_slab_Å": {"Rh1–Rh(s)": [2.64, 2.64, 2.74, 2.75, 2.82], "C2–Rh(s)": [2.1], "C22–Rh(s)": [2.21], "C24–Rh(s)": [2.22], "C26–Rh(s)": [2.15], "C30–Rh(s)": [2.24]}, "own_bonds_Å": {"Rh1–C4": 2.2, "C2–C4": 1.48, "C4–C6": 1.54, "C6–C9": 1.54, "Rh1–C12": 2.22, "C9–C12": 1.52, "Rh1–C14": 2.24, "C12–C14": 1.4, "C14–C16": 1.51, "C2–C19": 1.51, "C16–C19": 1.54, "C22–C24": 1.48, "C24–C26": 1.48, "Rh1–C28": 2.46, "C26–C28": 1.46, "C22–C30": 1.45, "C28–C30": 1.46}, "bader_charge_e": -0.21, "bader_charges_e": {"Rh1": 0.23, "C2": -0.09, "C4": -0.1, "C6": 0.05, "C9": 0.04, "C12": -0.09, "C14": -0.09, "C16": 0.03, "C19": 0.04, "C22": -0.1, "C24": -0.12, "C26": -0.09, "C28": -0.09, "C30": -0.1}, "work_function_eV": {"clean": 5.14, "with_it": 4.26}, "d_band_centre_of_the_bonded_atoms_when_clean_eV": -1.77, "largest_move_of_a_slab_atom_Å": 0.19, "wavenumbers_cm-1": "101i 61 71 100 125 130 133 150 179 191 201 222 240 244 265 277 315 331 339 373 422 461 473 517 551 576 619 655 667 723 729 736 740 762 772 808 831 843 847 852 862 914 924 939 953 959 964 993 998 1019 1035 1044 1079 1108 1141 1162 1177 1186 1211 1212 1220 1244 1249 1276 1291 1294 1301 1313 1319 1327 1338 1383 1422 1435 1452 1469 2714 2783 2809 2876 2879 2893 2903 2908 2917 2932 2960 2966 2986 2999 3020 3055 3095", "structure_Å": "Rh1 0.00 0.00 0.96; C2 -2.49 0.91 2.17; H3 -3.57 0.69 2.29; C4 -1.62 -0.26 2.41; H5 -2.20 -1.19 2.16; C6 -1.00 -0.45 3.81; H7 -0.73 -1.51 3.92; H8 -1.78 -0.25 4.57; C9 0.25 0.42 4.07; H10 0.97 -0.14 4.67; H11 -0.02 1.31 4.66; C12 0.91 0.88 2.78; H13 1.97 0.67 2.66; C14 0.38 1.93 2.01; H15 1.11 2.44 1.35; C16 -0.78 2.83 2.37; H17 -0.42 3.56 3.12; H18 -1.00 3.43 1.47; C19 -2.09 2.20 2.87; H20 -2.90 2.95 2.75; H21 -2.03 2.01 3.96; C22 0.58 -4.52 1.45; H23 0.37 -5.50 1.90; C24 1.99 -4.16 1.14; H25 2.75 -4.80 1.63; C26 2.10 -2.70 1.32; H27 2.98 -2.31 1.85; C28 0.80 -2.19 1.76; H29 0.82 -1.47 2.58; C30 -0.13 -3.31 1.83; H31 -0.96 -3.31 2.54; Rh(s) -0.17 1.46 -1.36; Rh(s) 0.36 -1.18 -1.38; Rh(s) 2.24 0.56 -0.67; Rh(s) -2.39 1.01 0.08; Rh(s) -1.83 -1.66 0.02; Rh(s) -1.14 -4.27 0.08; Rh(s) 3.24 -4.72 -0.60; Rh(s) 2.77 -2.08 -0.63"}}, "notes": ["Whatever has over nine atoms other than H is in a wider cell than the rest. Each energy is taken against its own cell's clean slab.", "In RPBE the reactant lies above the free molecule at this structure, so that method's rates here mean little."], "doubts": ["Some of these results are doubtful; see the notes after them."], "notes_on_the_results": {"doubts": ["Rh(cod)(Cp)* has a ring that lies on the slab, and holds its Rh by only one carbon, so it's well on the way to splitting."]}, "run_times": ["a search for a fragment's poses with the learned potential PET-MAD (151 atoms): 1,930 s on 16 vCPUs (Intel Xeon).", "a search for a step's saddles with the learned potential PET-MAD (151 atoms): 3,161 s on 16 vCPUs (Intel Xeon).", "rev-vdW-DF2 search for a saddle and its ends in our DFT code, with the learned potential PET-MAD choosing the steps (151 atoms): 2,696 s on 16 vCPUs (AMD EPYC).", "rev-vdW-DF2 relaxation of a slab in our DFT code (120 atoms): 124 s on 16 vCPUs (AMD EPYC).", "rev-vdW-DF2 single point on a slab in our DFT code, with a search for lower electronic states, 3 runs (120 to 151 atoms): 92 to 2,078 s each on 16 vCPUs (AMD EPYC, Intel Xeon).", "r²SCAN+rVV10 single point on a slab in our DFT code, with a search for lower electronic states, 2 runs (120 to 151 atoms): 231 to 286 s each on 16 vCPUs (AMD EPYC).", "optB88-vdW single point on a slab in our DFT code, with a search for lower electronic states, 2 runs (120 to 151 atoms): 130 to 150 s each on 16 vCPUs (AMD EPYC).", "RPBE single point on a slab in our DFT code, with a search for lower electronic states, 2 runs (120 to 151 atoms): 76 to 86 s each on 16 vCPUs (AMD EPYC).", "searches for saddles and their ends with a learned potential, and not DFT (151 atoms): 39 s on one shared H100.", "rev-vdW-DF2 force constants of an adsorbate by finite differences in our DFT code, 6 runs (151 atoms): 1,720 to 7,595 s each on 16 vCPUs (AMD EPYC, Intel Xeon)."]}